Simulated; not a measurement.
{"step": "Al(CH3CH(CH2)CH3)2(acac)* → Al(CH3CH(CH2)CH3)(acac)* + CH3CH(CH2)CH3*", "abbreviations": {"CH3CH(CH2)CH3": "isobutyl, C4H9", "acac": "acetylacetonate, C5H7O2"}, "face": "NiAl(100)", "about": "Part of a network of reactions for the thermal atomic layer deposition of NiAl on itself. The slab was cut from the crystal at rev-vdW-DF2's lattice (a = 2.881 Å), and is 8.6 Å thick, with its lowest 57% of atoms held and Al outermost. In rev-vdW-DF2 its surface energy is 26% above that of the lowest face that was tried, (110), at chemical potentials midway between those of the film's equilibria with its two neighbouring solids. In rev-vdW-DF2's tests of this slab with Cl, CO and an adatom, a finer k-mesh than the energies' moved an energy of adsorption by up to 0.02 eV (1.4%), a wider cell (where the site was the same) by 0.007 eV (0.4%), and more held layers by 0.03 eV (1.9%), where the percentages are of those energies' mean size.", "method": "Plane-wave PAW DFT in our DFT code. rev-vdW-DF2 made the structures and vibrations, from starts that learned potentials proposed, and r²SCAN+rVV10, optB88-vdW and RPBE are single points on those structures. optB88-vdW is close kin to rev-vdW-DF2, so their agreement shows little, and RPBE has no dispersion, so it binds large fragments too weakly. A star marks what is adsorbed. Each fragment is alone in its cell on a clean face, where a film that grows is crowded and rough. Energies are electronic, with no zero-point energy unless they say so. The slab is Al72Ni54, with its lowest 72 atoms held, in a cell of 1.49 nm² by 30 Å, with a dipole correction. Its k-mesh is 2×2 shifted for structures and 3×3 shifted for energies, which are extrapolated from a Gaussian smearing of 0.2 eV. Each energy had a search for lower electronic states. rev-vdW-DF2's also tested for a magnet, and the other methods have spin only where it found one. Wavenumbers are with the slab held still, so by the reduced mass the stretch of a bond to one of its atoms is too low, by up to about half where that atom is much the lighter. Reactants and products are each at their lowest found, and apart, from runs that aren't among those timed here. Free molecules and solids were relaxed in rev-vdW-DF2 too, in cells and meshes of their own, and each method has one cutoff for them and the slab. Atoms count as bonded within 1.22 times the sum of their covalent radii plus 0.1 Å, and hollows of different stacking aren't told apart.", "search": "The learned potential PET-MAD began 18 scans and 40 guesses with the bonds half made, and refined the lowest, which it also tried at 24 other places. Another learned potential climbed from 32 copies of the lowest tops. DFT tried 3 of the lowest paths, and a lower one may exist. Moves between sites and conformers are taken to be faster than the step. One calculator jumped between all these structures, which is the likely cause of any warning on its trajectory's energy.", "known_errors": ["Against 15 barriers of small molecules on Ru, Rh, Ir and NiAl, derived from measurements (three are those of functionals that match molecular beams, one of them RPBE), the mean absolute error was 0.41 eV (46% of the mean size) in rev-vdW-DF2, 0.50 (55%) in r²SCAN+rVV10, 0.35 (39%) in optB88-vdW and 0.16 (18%) in RPBE. On average rev-vdW-DF2 put the 7 from the gas 0.56 eV (77%) too low, the 5 splittings on the surface 0.29 eV (31%) too low and the 3 recombinations 0.28 eV (22%) too high. In rev-vdW-DF2, 29 differences between them of over 0.2 eV (0.87 on average) were 58% off, and 86% had the right sign. So rev-vdW-DF2 missed our pass mark (0.2 eV and 25%, with differences under 50% off and 85% right in sign). RPBE met it. Trends between faces are barely tested. No measured case had a halogen, a precursor or a large ligand, or was on Mo or a silicide.", "In all 26 whole reactions that were checked against tabulated enthalpies (of metal halides, carbonyls and RuO₄), all four methods put the way from the gaseous precursor to the film too far uphill, by a mean 1.6 to 1.9 eV a molecule (47% to 57% of the mean size). Their spread doesn't show this error, and how it's shared among the steps is unknown.", "A random 162 steps were searched again on PET-MAD alone, about three times as hard and from another seed. In rev-vdW-DF2 its top was over 0.1 eV lower (about 14% of a typical barrier) in 24, and that much higher in 11. Only 10 of the lower ones were converged saddles that lead to the products, and those were at most 0.5 eV lower.", "As a test of the program alone, VASP made r²SCAN+rVV10 single points on the same structures for 1099 steps of smaller fragments without spin. Its barriers differed from our DFT code's by a mean 0.004 eV (0.6% of their mean size), and by at most 0.03."], "outcome": "The top is a saddle that was converged on DFT's forces, with a negative curvature along its mode. DFT relaxations from its two sides gave the structures before and after it. Those could stop at 0.05 eV/Å, so either may be a shelf and no true minimum.", "top_above_the_reactants_eV": {"rev-vdW-DF2": 0.43, "r²SCAN+rVV10": 0.42, "optB88-vdW": 0.47, "RPBE": 0.53, "range": "0.11 eV, 24% of their mean size (0.05 eV without RPBE)"}, "top_above_the_free_molecule_eV": {"rev-vdW-DF2": -3.01, "r²SCAN+rVV10": -3.34, "optB88-vdW": -3.15, "RPBE": -0.48, "range": "2.86 eV, 115% of their mean size (0.33 eV without RPBE)", "signs": "agree"}, "reaction_energy_eV": {"rev-vdW-DF2": -0.68, "r²SCAN+rVV10": -0.71, "optB88-vdW": -0.73, "RPBE": -0.8, "range": "0.12 eV, 16% of their mean size (0.05 eV without RPBE)", "signs": "agree"}, "rates": {"about": "By transition-state theory, at kT/h over the highest in free energy of the top and the two sides, with no tunnelling, diffusion or count of equivalent paths. Where two fragments meet, a constant is per site, and is to be multiplied by both coverages. The adsorbate's atoms vibrate harmonically on a rigid slab, with imaginary modes and those under 50 cm⁻¹ raised to that, which understates the entropy of what is loosely bound.", "°C": [200, 300, 400], "forward": {"rev-vdW-DF2_zero_point_change_to_the_top_eV": 0.0, "rev-vdW-DF2_prefactor_over_the_top_at_300_°C_per_s": "3.5e+12", "log10_rate_constant_per_s": {"rev-vdW-DF2": [8.0, 8.8, 9.4], "r²SCAN+rVV10": [8.0, 8.8, 9.4], "optB88-vdW": [7.6, 8.4, 9.1], "RPBE": [6.9, 7.9, 8.6], "range": [1.1, 0.9, 0.8], "range_without_RPBE": [0.4, 0.4, 0.3]}}, "backward": {"rev-vdW-DF2_zero_point_change_to_the_top_eV": 0.06, "rev-vdW-DF2_prefactor_over_the_top_at_300_°C_per_s": "1.6e+12", "log10_rate_constant_per_s": {"rev-vdW-DF2": [-0.2, 2.0, 3.5], "r²SCAN+rVV10": [-0.4, 1.8, 3.3], "optB88-vdW": [-1.1, 1.2, 2.8], "RPBE": [-2.6, 0.0, 1.8], "range": [2.4, 2.0, 1.7], "range_without_RPBE": [0.9, 0.8, 0.7]}}, "from_the_gas": {"about": "Of an ideal gas that is trapped at every collision, and then either leaves or takes this step, on 15 sites a nm².", "collisions_per_site_and_s_at_10_Pa": [5200.0, 4700.0, 4400.0], "log10_chance_per_collision": {"rev-vdW-DF2": [0.0, 0.0, 0.0], "r²SCAN+rVV10": [0.0, 0.0, 0.0], "optB88-vdW": [0.0, 0.0, 0.0], "RPBE": [-3.4, -4.3, -4.9], "range": [3.4, 4.3, 4.9], "range_without_RPBE": [0.0, 0.0, 0.0]}}}, "in_rev-vdW-DF2": {"apart": {"Al(CH3CH(CH2)CH3)2(acac)*": "C to 1 Al (×2); O to 1 Al (×2)", "Al(CH3CH(CH2)CH3)(acac)*": "C to 1 Al (×2); O to 1 Al (×2)", "CH3CH(CH2)CH3*": "C to 1 Al"}, "along_the_path": {"before": {"eV_against_the_top_on_the_structures_mesh": -0.41, "parting_Al1–C2_Å": 1.99, "bonded": "C to 1 Al (×2); O to 1 Al (×2)"}, "top": {"eV_against_the_top_on_the_structures_mesh": 0.0, "parting_Al1–C2_Å": 2.18, "bonded": "Al to 2 Al; C to 1 Al (×2); H to 1 Al; O to 1 Al (×2)"}, "after": {"eV_against_the_top_on_the_structures_mesh": -0.68, "parting_Al1–C2_Å": 3.19, "bonded": "Al to 2 Al; C to 1 Al (×2); O to 1 Al (×2)"}}, "at_the_top": {"bonds_to_the_slab_Å": {"Al1–Al(s)": [3.0, 3.14], "C2–Al(s)": [2.28], "H3–Al(s)": [2.01], "C32–Al(s)": [2.15], "O33–Al(s)": [1.86], "O41–Al(s)": [1.87]}, "own_bonds_Å": {"Al1–C2": 2.18, "C2–C5": 1.55, "C5–C7": 1.53, "C5–C11": 1.53, "Al1–C15": 1.99, "C15–C18": 1.54, "C18–C20": 1.53, "C18–C24": 1.53, "C28–C32": 1.52, "Al1–O33": 1.86, "C32–O33": 1.5, "C32–C34": 1.47, "C34–C36": 1.37, "C36–C37": 1.49, "Al1–O41": 1.96, "C36–O41": 1.4}, "bader_charge_e": -1.99, "bader_charges_e": {"Al1": 2.28, "C2": -0.86, "C5": 0.07, "C7": 0.01, "C11": 0.02, "C15": -0.64, "C18": 0.09, "C20": 0.03, "C24": 0.01, "C28": 0.03, "C32": -0.12, "O33": -1.43, "C34": -0.1, "C36": 0.35, "C37": 0.03, "O41": -1.45}, "work_function_eV": {"clean": 4.24, "with_it": 3.6}, "largest_move_of_a_slab_atom_Å": 0.19, "wavenumbers_cm-1": "47i 37 50 54 62 64 73 92 106 117 141 160 167 184 196 202 208 234 240 244 251 265 268 278 280 304 321 348 363 377 391 394 410 415 426 479 499 521 547 556 569 631 676 702 729 786 803 826 847 887 895 918 922 931 940 942 963 986 993 999 1008 1048 1052 1058 1137 1144 1146 1162 1165 1169 1173 1189 1254 1273 1276 1300 1308 1344 1348 1348 1352 1364 1367 1371 1392 1400 1414 1418 1426 1428 1432 1436 1438 1447 1448 1450 1452 1565 2656 2659 2856 2877 2898 2899 2900 2911 2914 2925 2937 2946 2954 2961 2963 2980 2986 2986 2992 2993 2998 2999 3014 3020 3052", "structure_Å": "Al1 0.00 0.00 2.44; C2 -0.43 -2.13 2.38; H3 -1.22 -2.74 1.86; H4 -1.12 -1.81 3.19; C5 0.56 -3.17 2.97; H6 1.00 -3.71 2.09; C7 1.75 -2.59 3.73; H8 2.46 -3.40 3.99; H9 2.30 -1.85 3.13; H10 1.43 -2.12 4.67; C11 -0.17 -4.22 3.79; H12 -0.97 -4.71 3.20; H13 0.52 -5.00 4.15; H14 -0.65 -3.76 4.68; C15 -0.20 0.35 4.38; H16 0.59 -0.20 4.93; H17 0.02 1.42 4.57; C18 -1.56 0.03 5.03; H19 -1.76 -1.05 4.92; C20 -1.55 0.33 6.53; H21 -1.38 1.40 6.71; H22 -2.50 0.06 7.01; H23 -0.74 -0.23 7.04; C24 -2.70 0.78 4.35; H25 -2.78 0.54 3.27; H26 -2.55 1.87 4.42; H27 -3.68 0.55 4.81; C28 3.64 0.92 3.01; H29 4.21 0.05 2.66; H30 3.15 0.65 3.96; H31 4.35 1.74 3.20; C32 2.62 1.34 1.96; O33 1.71 0.17 1.73; C34 1.86 2.54 2.38; H35 2.47 3.31 2.87; C36 0.52 2.77 2.33; C37 -0.17 3.89 3.04; H38 -0.97 4.33 2.42; H39 -0.65 3.51 3.95; H40 0.54 4.69 3.31; O41 -0.36 1.81 1.80; Al(s) 1.60 -0.16 -0.10; Al(s) -0.51 -2.05 0.11; Al(s) 3.50 1.83 0.06; Al(s) -0.58 1.90 -0.06"}}, "notes": ["Whatever has over nine atoms other than H is in a wider cell than the rest. Each energy is taken against its own cell's clean slab.", "No barrier was sought between the gas and its adsorbed state."], "run_times": ["a search for a fragment's poses with the learned potential PET-MAD (167 atoms): 2,220 s on 16 vCPUs (AMD EPYC).", "a search for a step's saddles with the learned potential PET-MAD (167 atoms): 4,364 s on 16 vCPUs (AMD EPYC).", "rev-vdW-DF2 search for a saddle and its ends in our DFT code, with the learned potential PET-MAD choosing the steps, 2 runs (167 atoms): 2,137 to 2,711 s each on 16 vCPUs (Intel Xeon).", "rev-vdW-DF2 relaxation of a slab in our DFT code (126 atoms): 69 s on 16 vCPUs (Intel Xeon).", "rev-vdW-DF2 single point on a slab in our DFT code, with a search for lower electronic states, 3 runs (126 to 167 atoms): 56 to 1,028 s each on 16 vCPUs (AMD EPYC, Intel Xeon).", "r²SCAN+rVV10 single point on a slab in our DFT code, with a search for lower electronic states, 2 runs (126 to 167 atoms): 321 to 351 s each on 16 vCPUs (AMD EPYC).", "optB88-vdW single point on a slab in our DFT code, with a search for lower electronic states, 2 runs (126 to 167 atoms): 101 to 435 s each on 16 vCPUs (AMD EPYC, Intel Xeon).", "RPBE single point on a slab in our DFT code, with a search for lower electronic states, 2 runs (126 to 167 atoms): 76 to 90 s each on 16 vCPUs (AMD EPYC).", "searches for saddles and their ends with a learned potential, and not DFT (167 atoms): 31 s on one shared H100.", "rev-vdW-DF2 force constants of an adsorbate by finite differences in our DFT code, 7 runs (167 atoms): 1,151 to 1,965 s each on 16 vCPUs (AMD EPYC, Intel Xeon)."]}